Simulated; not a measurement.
{"formula": "Cs2PtH4F10", "space_group": "P2_1/c", "property": "relaxed structure and formation energy", "method": {"name": "r²SCAN", "program": "dft", "known_error": "On oxides and halides in our tests, it missed measured formation enthalpies by 0.07 eV per atom and volumes by 1% on average. Its competing phases and elements may have used any of our builds. Put on one zero, their energies agreed within 0.13 meV per atom in nine of ten, but about one magnetic run in fifty ended in another state."}, "notes": ["A learned potential took the relaxation's first steps, and DFT finished it. No distortion of lower symmetry was looked for, except any that an order of spins or orbitals brings, so the crystal may be unstable against one.", "The values with spin–orbit coupling rest on a further run, with no atom moved. All the others leave it out.", "The hull is built from a list of measured and predicted phases of these elements, in the same method. Most of those were relaxed by a learned potential and then loosely by DFT, which in a few left the potential's cell as it was.", "In our tests the cohesive energies of 22 transition metals missed by 0.4 eV per atom on average, and a compound carries its elements' errors in proportion.", "The formation energy leaves out zero-point energy, which matters with so much hydrogen.", "A label such as H1 counts that element's sites, in the structure's order.", "The formation energy is relative to bcc Cs, fcc Pt, H₂ molecules and F₂ molecules.", "Our list of phases has no other structure of this formula, so none was compared.", "In our tests on compounds of Rh, Ir, Pd, Pt or Au with oxygen or a halogen, the gap in r²SCAN was typically 30 to 50% narrower than HSE06's, which may itself be too wide.", "With spin–orbit coupling a gap in r²SCAN is usually too narrow, so it needn't be nearer the real one than the gap without."], "values": {"formation_energy_eV_per_atom": -2.064, "energy_above_hull_meV_per_atom": 0, "cohesive_energy_eV_per_atom": 3.55, "band_gap_eV": 3.18, "gap_is_direct": true, "least_direct_gap_eV": 3.18, "density_g_per_cm3": 4.26, "volume_Å3_per_atom": 15.0, "magnetic_order": "none", "formation_energy_with_spin_orbit_eV_per_atom": -2.073, "band_gap_with_spin_orbit_eV": 2.92, "least_direct_gap_with_spin_orbit_eV": 2.92, "dimensions_of_bonding": 3, "is_polar": false, "nearest_neighbours_Å": {"H–F": 0.96, "Pt–F": 1.94, "Cs–F": 3.09}, "neighbours": {"Cs": "12 F at 3.09 to 3.41 Å [1 more F at 3.83 Å]", "Pt": "6 F (2 at 1.94 and 4 at 1.95 Å) [PtF₆ octahedron]", "H1 and H2": "1 F at 0.96 Å, facing 1 F at 1.52 to 1.53 Å (F–H···F 176 to 178°)", "F1": "1 H at 1.52 Å (bonded to another atom), 1 Pt at 1.95 Å and 1 Cs at 3.14 Å", "F2": "1 H at 1.53 Å (bonded to another atom), 1 Pt at 1.95 Å and 2 Cs at 3.27 and 3.41 Å", "F3": "1 Pt at 1.94 Å and 3 Cs (2 at 3.09 and 1 at 3.12 Å)", "F4 and F5": "1 H at 0.96 Å and 3 Cs at 3.09 to 3.34 Å"}, "shortest_distances_of_other_pairs_Å": {"Cs–Pt": 3.93}, "lowest_mixture_of_other_formulas": [{"formula": "Cs2PtF6", "space_group": "Fm-3m", "share_of_atoms": 0.529, "formation_energy_eV_per_atom": -2.404, "structure_is_from": "the Materials Project"}, {"formula": "HF", "space_group": "Cmc2_1", "share_of_atoms": 0.471, "formation_energy_eV_per_atom": -1.647, "structure_is_from": "our own calculations"}], "energy_above_that_mixture_meV_per_atom": -16}, "structure": {"cell": {"a": 7.848, "b": 6.963, "c": 10.332, "beta": 115.4}, "sites": [["Cs", "4e", 0.3653, 0.2178, 0.8336], ["Pt", "2a", 0, 0, 0], ["H", "4e", 0.1828, 0.6007, 0.0046], ["H", "4e", 0.2263, 0.7, 0.7706], ["F", "4e", 0.0136, 0.734, 0.9471], ["F", "4e", 0.0475, 0.5809, 0.6933], ["F", "4e", 0.2707, 0.0243, 0.0645], ["F", "4e", 0.2881, 0.5142, 0.0374], ["F", "4e", 0.3431, 0.7321, 0.318]], "relaxed_in": "r²SCAN", "before_relaxation": {"source": "a guess, made by putting other elements into another crystal's structure, and relaxing or resizing it with learned potentials", "space_group": "P2_1/c", "cell": {"a": 7.845, "b": 7.104, "c": 10.447, "beta": 115.99}, "sites": [["Cs", "4e", 0.3584, 0.2171, 0.8328], ["Pt", "2a", 0, 0, 0], ["H", "4e", 0.1901, 0.606, 0.0051], ["H", "4e", 0.2363, 0.6993, 0.7693], ["F", "4e", 0.0194, 0.741, 0.9463], ["F", "4e", 0.0523, 0.584, 0.6915], ["F", "4e", 0.2722, 0.0294, 0.0654], ["F", "4e", 0.2941, 0.5193, 0.0383], ["F", "4e", 0.3537, 0.7346, 0.3166]]}}, "notes_on_the_results": {"notes": ["The relaxed crystal is itself among the listed phases, one built by analogy with a form of Cs₂CrH₄F₁₀.", "No moments survive from a start with parallel spins.", "The band gap is direct, at the zone-boundary point k = (0.5, 0, 0). Here k is in the reciprocal axes of the conventional cell."]}, "run_times": {"relaxation_and_ground_state": ["The learned potential PET-MAD, first guess at the structure, which DFT may not use (34 atoms): 18 s on 4 vCPUs (AMD EPYC).", "r²SCAN single point, 2 runs (34 atoms): 7 s (24 k-points, spin-polarised) and 14 s (72 k-points) on 16 vCPUs.", "r²SCAN single point (34 atoms, 18 k-points): 18 s on 4 vCPUs (Intel Xeon).", "r²SCAN relaxation (34 atoms, 24 k-points, 5 steps): 19 s on 16 vCPUs (Intel Xeon).", "r²SCAN single point with band energies, 2 runs (34 atoms, 24 k-points): 18 s (bands at 31 k-points) and 34 s (bands at 57 k-points) on 16 vCPUs (Intel Xeon).", "r²SCAN+SOC single point with band energies, 2 runs (34 atoms, 18 k-points): 28 s (bands at 12 k-points) and 33 s (with a search for the band edges over many further k-points) on 16 vCPUs (Intel Xeon).", "Together these used 43 vCPU-minutes."]}}